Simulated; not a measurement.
{"fragment": "PH", "formula": "PH", "face": "η₂-CuAl(001)", "about": "Part of a network of reactions for the thermal atomic layer deposition of CuAl on itself. The slab was cut from the crystal at rev-vdW-DF2's lattice (a = 12.064, b = 4.085, c = 6.914 Å), and is 11.3 Å thick, with its lowest 70% of atoms held and Al and Cu outermost. That cell is monoclinic, with β = 124.9°. In rev-vdW-DF2 it had the lowest surface energy of 43 endings of 6 low-index faces that aren't polar, each in its smallest cell, at chemical potentials midway between those of the film's equilibria with its two neighbouring solids. In rev-vdW-DF2's tests of this slab with Cl, CO and an adatom, a finer k-mesh than the energies' moved an energy of adsorption by up to 0.02 eV (1.6%), a wider cell (where the site was the same) by 0.01 eV (1.1%), and more held layers by 0.05 eV (3.6%), where the percentages are of those energies' mean size. The film is taken to be this form of the crystal, though it may grow in another, or be amorphous.", "method": "Plane-wave PAW DFT. rev-vdW-DF2 made the structures and vibrations, from starts that learned potentials proposed, and r²SCAN+rVV10, optB88-vdW and RPBE are single points on those structures. optB88-vdW is close kin to rev-vdW-DF2, so their agreement shows little, and RPBE has no dispersion, so it binds large fragments too weakly. A star marks what is adsorbed. Each fragment is alone in its cell on a clean face, where a film that grows is crowded and rough. Energies are electronic, with no zero-point energy unless they say so. The slab is Al60Cu55, with its lowest 80 atoms held, in a cell of 1.23 nm² by 27.5 Å, with a dipole correction. Its k-mesh is 2×2 shifted for structures and 3×3 shifted for energies, which are extrapolated from a Gaussian smearing of 0.2 eV. Each energy had a search for lower electronic states. rev-vdW-DF2's also tested for a magnet, and the other methods have spin only where it found one. Free molecules and solids were relaxed in rev-vdW-DF2 too, in cells and meshes of their own, and each method has one cutoff for them and the slab. Atoms count as bonded within 1.22 times the sum of their covalent radii plus 0.1 Å, and hollows of different stacking aren't told apart. Wavenumbers are with the slab held still, so by the reduced mass the stretch of a bond to one of its atoms is too low, by up to about half where that atom is much the lighter.", "search": "The learned potential PET-MAD relaxed 32 starts, which were made by docking it at random sites. It then tried 16 changes to the lowest. Another learned potential relaxed 48 more starts. DFT relaxed 5 of the proposed structures.", "known_errors": ["Against 9 binding energies of H, O and small molecules on Ru, Rh and Ir, derived from measurements, the mean absolute error was 0.33 eV (29% of the mean size) in rev-vdW-DF2, 0.49 (43%) in r²SCAN+rVV10, 0.33 (29%) in optB88-vdW and 0.29 (25%) in RPBE. In rev-vdW-DF2, all of them were too strong. RPBE's error is mostly that of NH₃ and two alkanes, which it binds too weakly or not at all. In rev-vdW-DF2, 7 differences between them of over 0.2 eV (0.61 on average) were 25% off, and 100% had the right sign. So rev-vdW-DF2 missed our pass mark (0.2 eV and 25%, with differences under 50% off and 85% right in sign). Trends between faces are barely tested. No measured case had a halogen, a precursor or a large ligand, or was on Mo or a compound.", "A random 75 early fragments were searched again, about three times as hard and from another seed. In rev-vdW-DF2 that found a state over 0.1 eV lower (3% of a mean formation energy) in 6 of them, by at most 0.8 eV. The larger ones among them had had about 50 to 65 starts on PET-MAD, where later ones have 112."], "formation_energy_eV": {"reaction": "PH3(g) → PH* + H2(g)", "rev-vdW-DF2": -1.08, "r²SCAN+rVV10": -1.1, "optB88-vdW": -1.1, "RPBE": -0.73, "range": "0.37 eV, 37% of their mean size (0.02 eV without RPBE)", "signs": "agree"}, "in_rev-vdW-DF2": {"bonded": "P to 3 Al and 1 Cu", "bonds_to_the_slab_Å": {"P1–Al(s)": [2.49, 2.49, 2.57], "P1–Cu(s)": [2.56]}, "own_bonds_Å": {"P1–H2": 1.44}, "bader_charge_e": -1.23, "bader_charges_e": {"P1": -0.82, "H2": -0.41}, "work_function_eV": {"clean": 4.09, "with_it": 4.08}, "d_band_centre_of_the_bonded_atoms_when_clean_eV": -3.45, "largest_move_of_a_slab_atom_Å": 0.46, "wavenumbers_cm-1": "148 184 225 497 503 2166", "poses_and_their_eV_above_it_on_the_structures_mesh": [["P to 3 Al and 1 Cu", 0.0], ["P to 2 Al and 1 Cu", 0.34], ["P to 3 Al and 2 Cu; H to 1 Al", 0.44], ["P to 2 Al and 1 Cu", 0.5], ["P to 2 Al and 2 Cu", 0.55]], "structure_Å": "P1 0.00 0.00 1.40; H2 -0.12 -0.20 2.83; Al(s) 1.13 1.92 0.13; Cu(s) -1.06 -1.80 -0.07; Al(s) -2.06 0.49 0.09; Al(s) 1.42 -1.57 0.09"}, "run_times": ["a search for a fragment's poses with the learned potential PET-MAD (117 atoms): 182 s on 16 vCPUs (AMD EPYC).", "relaxations with a learned potential, and not DFT (117 atoms): 5 s on one shared H100.", "rev-vdW-DF2 relaxation of a slab, 6 runs (115 to 117 atoms): 56 to 250 s each on 16 vCPUs (AMD EPYC, Intel Xeon).", "rev-vdW-DF2 single point on a slab, with a search for lower electronic states, 3 runs (115 to 117 atoms): 61 to 696 s each on 16 vCPUs (Intel Xeon).", "r²SCAN+rVV10 single point on a slab, with a search for lower electronic states, 2 runs (115 to 117 atoms): 171 to 352 s each on 16 vCPUs (AMD EPYC, Intel Xeon).", "optB88-vdW single point on a slab, with a search for lower electronic states, 2 runs (115 to 117 atoms): 61 to 266 s each on 16 vCPUs (AMD EPYC, Intel Xeon).", "RPBE single point on a slab, with a search for lower electronic states, 2 runs (115 to 117 atoms): 43 to 49 s each on 16 vCPUs (AMD EPYC).", "rev-vdW-DF2 force constants of an adsorbate by finite differences in the DFT code (117 atoms): 241 s on 16 vCPUs (AMD EPYC)."]}